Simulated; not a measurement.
{"film": "amorphous Ge₂As₃Se₅", "guest": "W", "charge": "+1", "method": "Plane-wave PAW DFT in our DFT code, at Γ, in fixed periodic cells with one added atom of the guest. Many starts were proposed by a learned potential, and r²SCAN found every structure here, with a cutoff of 330 eV, coarse grids and a held total spin. Energies are single points at those structures, with a free spin and the program's search for lower electronic states, in r²SCAN, r²SCAN+rVV10 and PBEsol at 570 eV, and in HSE06 and DD-PBE0 at 510 eV. (The cutoffs are smooth, and the program's warnings quote their upper ends, 10% higher.) Another method may prefer another site, spin or path than r²SCAN's. DD-PBE0 is PBE0 with 1/ε∞ of exact exchange, here 0.14. A full shell with a wide gap was tested for a magnetic state only in r²SCAN. There is no spin–orbit coupling, and no thermal or zero-point term. A cell's highest filled and lowest empty Kohn–Sham levels are given where they lie at the guest, shifted for its images, which can put them outside the gap.", "cells": "The film is modelled by 6 periodic cells, with no surface, which were chosen from 10 for a low energy and a wide gap. First a learned NEP potential quenched them from the melt at a median rate of about 0.5 K/ps under 0.3 GPa, and the learned PET-MAD-S 1.6 annealed those. r²SCAN, in an earlier build of our DFT code, then aged each by keeping whichever of over 100 local disturbances lowered it, and r²SCAN+rVV10 relaxed it to zero stress. This record uses 2 of them.", "check_against_measurements": "This film and charge haven't been checked. In the method's main check, which it missed, singly charged ions' barriers in SiO₂ and As₂Se₃ were about a quarter too low. Six looser comparisons were from 56% too low to 31% too high, and four disputed or doubtful measurements were missed by factors of 2 to 9.", "known_errors": "Cells' barriers scatter by a median 21% of their mean. A missed chain leaves a barrier too high, and a missed site too low. Searched twice as hard from another seed, 11 barriers under 2.8 eV moved by a mean of 7% (37% at worst). Higher ones are usually too high: 11 moved by a mean of 12% (39% at worst), mostly downwards. The RPA, at r²SCAN's structures, differed from 113 full shells' barriers by a mean of 4%, and VASP's r²SCAN from 14 barriers by 1%. In cells four times as large, 9 barriers at charge +1 moved by a mean of 1.4%, and 3 other saddles weren't found again. Real films have rarer and deeper traps, and other defects, than a few small cells do.", "film_alone": {"atoms_in_a_cell": {"As": 30, "Ge": 20, "Se": 50}, "density_g_per_cm3": 4.48, "r²SCAN_permittivity_at_Γ_as_a_median_of_three_cells": {"static": 9.21, "optical": 6.99}, "gap_at_Γ_eV": {"r²SCAN": 1.32, "r²SCAN+rVV10": 1.31, "PBEsol": 1.06, "HSE06": 1.78, "DD-PBE0": 1.85}, "flaws_summed_over_these_cells": {"As with 4 bonds": 1, "Ge with 3 bonds": 2, "Ge with 2 bonds": 2, "Se with 3 bonds": 3, "Se with 1 bonds": 2}}, "definitions": "A cell's barrier is the highest top on the lowest chain of hops found that takes the guest from its lowest site to a site at least 10 Å away, and counts from the lowest site. The search, in r²SCAN, pulled the guest from the low sites in many directions, ran elastic bands between some of them, converged the saddles that mattered, and relaxed to both sides of each. The other methods were run only at the first site and r²SCAN's one or two highest tops, so they can miss their own highest. It's that atom's own barrier, with no field and no other defect. The charge is the whole cell's, and the barrier has no correction for its images. The film's strain energy is that of its atoms as they stand, with the guest taken away, over the untouched film. Its lasting change compares the last site with the first, each emptied and relaxed. Two of the film's atoms count as bonded up to 0.33 Å over their covalent radii's sum, unless both are Si, Ge, B or P and they share two or more N, O or C neighbours. A bond is listed as broken or made only if their distance also changes by over 0.5 Å, and a metal's contacts with metals, Si or Ge aren't listed.", "this_charge's_mean_energy_over_the_stablest_at_mid-gap_eV": {"r²SCAN": 0.45, "HSE06": 0.31}, "mean_barrier_eV": {"r²SCAN": 2.99, "r²SCAN+rVV10": 2.97, "PBEsol": 2.17, "HSE06": 3.18, "DD-PBE0": 2.89}, "methods_spread_percent_of_r²SCAN's": 34, "methods_agree_on_the_cells'_order": true, "rates": {"about": "log₁₀ of the rate a second of such a move, from each method's mean barrier, with an assumed prefactor of 10¹³ a second, no field, and the film and the charge unchanged. An error of 0.2 eV is 1.5 powers of ten at 400 °C.", "100 °C": {"r²SCAN": -27.4, "r²SCAN+rVV10": -27.1, "PBEsol": -16.3, "HSE06": -29.9, "DD-PBE0": -26.0, "r²SCAN's_slowest_and_fastest_cells": [-36.2, -18.7]}, "400 °C": {"r²SCAN": -9.4, "r²SCAN+rVV10": -9.2, "PBEsol": -3.2, "HSE06": -10.8, "DD-PBE0": -8.6, "r²SCAN's_slowest_and_fastest_cells": [-14.3, -4.5]}}, "by_cell": {"cell 1": {"search": "475 pulls (207 of them drawing together atoms of the film that had lost a bond) and 16 bands met 420 sites and 6 converged saddles, in 42,469 force calls, of which the last 5,168 gained little or nothing.", "barrier_eV": {"r²SCAN": 3.65, "r²SCAN+rVV10": 3.62, "PBEsol": 2.47, "HSE06": 3.84, "DD-PBE0": 3.48}, "r²SCAN": {"lowest_site": {"film's_bonds_changed": {"broken": {"As–Se": 1, "Ge–Se": 3}, "made": {"As–Se": 1, "Ge–Se": 1}}, "neighbours_Å": "Se 2.25, Se 2.47, Se 2.50, Se 2.54, Se 2.62", "guest's_Bader_charge_e": 1.42, "cell's_moment_μB": 1.0, "guest's_Hirshfeld_moment_μB": 0.77, "highest_filled_level": {"over_the_film's_valence_edge_eV": 0.05, "share_on_the_guest": 0.38}, "film's_strain_energy_eV": 5.3, "atoms_within_3.6_Å_of_the_guest_xyz": "Se 1.20 0.41 -1.86; Se 0.81 1.33 1.92; Se -1.80 -1.66 -0.45; Se -1.92 1.66 -0.15; Se 1.27 -1.96 1.18; Ge -0.17 -3.31 -0.18; Ge -0.60 3.25 1.29"}, "highest_top": {"distance_from_the_lowest_site_Å": 7.9, "film's_bonds_changed_since_then": {"broken": {"As–Se": 1, "Ge–Se": 2}, "made": {"As–Se": 2, "Ge–Se": 4}}, "neighbours_Å": "Se 2.34, Se 2.35, Se 2.48, Se 2.50, Se 2.77, Se 3.12", "guest's_Bader_charge_e": 1.41, "cell's_moment_μB": 1.0, "lowest_empty_level": {"over_the_film's_valence_edge_eV": 0.62, "share_on_the_guest": 0.33}, "film's_strain_energy_eV": 8.24, "atoms_within_3.6_Å_of_the_guest_xyz": "Se 2.16 0.84 0.28; Se 0.80 -2.20 -0.19; Se -0.57 0.42 -2.37; Se -0.68 0.64 2.32; Se -2.17 -1.70 0.25; Se -1.36 2.81 0.05; Ge -0.17 2.71 -2.00"}, "hops": [{"top_eV": 2.01, "top_is": "the highest point of a pull or a band, as no saddle converged", "neighbours_at_the_top_Å": "Se 2.34, Se 2.43, Se 2.46, Se 2.47, Se 2.68, Ge 2.71", "next_site_eV": 0.08, "neighbours_there_Å": "Se 2.29, Se 2.45, Se 2.49, Se 2.54, Se 2.56", "guest_moves_Å": 1.5, "film's_largest_move_Å": 3.6}, {"top_eV": 2.47, "top_is": "the highest point of a pull or a band, as no saddle converged", "neighbours_at_the_top_Å": "Se 2.25, Se 2.40, Se 2.40, Se 2.42, Se 3.06", "next_site_eV": 0.97, "neighbours_there_Å": "Se 2.30, Se 2.43, Se 2.49, Se 2.58, Se 2.66, Se 3.33", "guest_moves_Å": 2.4, "film's_largest_move_Å": 3.1, "lesser_sites_passed": 2}, {"top_eV": 3.59, "top_is": "the highest point of a pull or a band, as no saddle converged", "neighbours_at_the_top_Å": "Se 2.42, Se 2.42, Se 2.43, Se 2.45, Se 2.71, Se 3.31", "next_site_eV": 1.37, "neighbours_there_Å": "Se 2.27, Se 2.34, Se 2.39, Se 2.50, Ge 2.62", "guest_moves_Å": 4.3, "film's_largest_move_Å": 3.9, "lesser_sites_passed": 5}, {"top_eV": 3.65, "top_is": "the highest point of a pull or a band, as no saddle converged", "neighbours_at_the_top_Å": "Se 2.34, Se 2.35, Se 2.48, Se 2.50, Se 2.77, Se 3.12", "next_site_eV": 1.31, "neighbours_there_Å": "Se 2.37, Se 2.51, Se 2.52, Se 2.60, Se 2.66, Se 2.81", "guest_moves_Å": 2.7, "film's_largest_move_Å": 6.9, "lesser_sites_passed": 6}, {"top_eV": 3.47, "top_is": "the highest point of a pull or a band, as no saddle converged", "neighbours_at_the_top_Å": "Se 2.38, Se 2.46, Se 2.47, Se 2.70, Se 2.72, Se 2.83, Ge 3.08", "next_site_eV": 0.28, "neighbours_there_Å": "Se 2.38, Se 2.46, Se 2.49, Se 2.57, Ge 2.60, Se 2.66", "guest_moves_Å": 1.8, "film's_largest_move_Å": 3.6, "lesser_sites_passed": 6}, {"top_eV": 3.58, "top_is": "the highest point of a pull or a band, as no saddle converged", "neighbours_at_the_top_Å": "Se 2.33, Se 2.36, Se 2.54, Se 2.73, As 2.75, Se 3.40", "next_site_eV": 2.29, "neighbours_there_Å": "Se 2.37, Se 2.38, Se 2.45, Se 2.55, As 2.74", "guest_moves_Å": 3.4, "film's_largest_move_Å": 3.7}], "film's_bonds_changed_at_the_end": {"broken": {"As–As": 2, "As–Se": 4, "Ge–Se": 6}, "made": {"As–As": 2, "As–Se": 2, "Ge–Se": 8}}, "lasting_change_in_the_film_eV": -0.43}}, "cell 2": {"search": "350 pulls (139 of them drawing together atoms of the film that had lost a bond) and 22 bands met 328 sites and 14 converged saddles, in 27,028 force calls, of which the last 5,034 gained little or nothing.", "barrier_eV": {"r²SCAN": 2.34, "r²SCAN+rVV10": 2.31, "PBEsol": 1.88, "HSE06": 2.52, "DD-PBE0": 2.31}, "r²SCAN": {"lowest_site": {"film's_bonds_changed": {"broken": {"As–Se": 3, "As–Ge": 1, "Ge–Se": 1}, "made": {"As–Se": 1, "Ge–Ge": 1}}, "neighbours_Å": "Se 2.51, Se 2.53, Se 2.55, Ge 2.60, As 2.62, As 2.66, As 2.67, Se 2.78", "guest's_Bader_charge_e": 1.17, "cell's_moment_μB": 1.0, "guest's_Hirshfeld_moment_μB": 0.12, "film's_strain_energy_eV": 3.71, "atoms_within_3.6_Å_of_the_guest_xyz": "Se -0.31 -1.31 -2.12; Se 2.12 -1.25 0.59; Se -2.42 0.19 0.80; Ge -0.97 2.19 1.01; As -0.73 -2.38 0.83; As -0.98 0.92 -2.30; As 1.83 1.76 -0.85; Se 0.14 0.69 2.69"}, "highest_top": {"distance_from_the_lowest_site_Å": 10.0, "film's_bonds_changed_since_then": {"broken": {"As–Se": 5, "As–As": 2, "Ge–Se": 3}, "made": {"As–As": 2, "As–Se": 5, "As–Ge": 2, "Ge–Se": 1}}, "neighbours_Å": "Se 2.33, Se 2.33, Se 2.42, Se 2.63, As 2.78, Ge 3.10, Se 3.11", "guest's_Bader_charge_e": 1.39, "cell's_moment_μB": 1.0, "guest's_Hirshfeld_moment_μB": 0.05, "film's_strain_energy_eV": 6.78, "atoms_within_3.6_Å_of_the_guest_xyz": "Se 1.72 -0.98 -1.23; Se -0.52 -0.78 2.13; Se -0.12 2.42 0.10; Se -2.23 0.59 -1.25; As -1.31 -2.35 -0.71; Ge 0.36 1.84 2.47; Se 2.49 0.83 1.67"}, "hops": [{"top_eV": 1.51, "top_is": "the highest point of a pull or a band, as no saddle converged", "neighbours_at_the_top_Å": "As 2.42, Se 2.44, Se 2.44, Se 2.46, As 2.60, As 2.76", "next_site_eV": 0.5, "neighbours_there_Å": "As 2.36, Se 2.58, As 2.62, Se 2.63, Se 2.65, As 2.68, Se 2.75", "guest_moves_Å": 2.5, "film's_largest_move_Å": 2.8, "lesser_sites_passed": 2}, {"top_eV": 2.13, "neighbours_at_the_top_Å": "As 2.36, As 2.50, Se 2.55, Se 2.58, Se 2.58, As 3.02, Se 3.27", "next_site_eV": 1.18, "neighbours_there_Å": "As 2.34, As 2.53, As 2.55, Se 2.57, Se 2.63, Se 2.65", "guest_moves_Å": 2.2, "film's_largest_move_Å": 1.3, "lesser_sites_passed": 4}, {"top_eV": 1.71, "top_is": "the highest point of a pull or a band, as no saddle converged", "neighbours_at_the_top_Å": "As 2.31, As 2.54, Se 2.55, Se 2.56, As 2.60, As 2.89, Se 3.00", "next_site_eV": 0.37, "neighbours_there_Å": "Se 2.46, As 2.47, Se 2.47, As 2.47, Ge 2.68, As 2.71, As 3.07", "guest_moves_Å": 1.7, "film's_largest_move_Å": 1.6, "lesser_sites_passed": 2}, {"top_eV": 1.63, "neighbours_at_the_top_Å": "Se 2.41, Se 2.52, Se 2.52, Ge 2.54, Se 2.67, Se 2.75, As 2.86", "next_site_eV": 0.34, "neighbours_there_Å": "Se 2.35, Se 2.41, Se 2.42, Se 2.56, Se 2.67", "guest_moves_Å": 2.8, "film's_largest_move_Å": 1.9, "lesser_sites_passed": 4}, {"top_eV": 1.53, "neighbours_at_the_top_Å": "Se 2.40, Se 2.44, Se 2.48, Se 2.53, Se 2.88, Se 2.88, Ge 2.99", "next_site_eV": 0.79, "neighbours_there_Å": "Se 2.27, Se 2.32, Se 2.50, Se 2.56, Se 2.57, Ge 2.96", "guest_moves_Å": 0.8, "film's_largest_move_Å": 1.7, "lesser_sites_passed": 2}, {"top_eV": 2.34, "neighbours_at_the_top_Å": "Se 2.33, Se 2.33, Se 2.42, Se 2.63, As 2.78, Ge 3.10, Se 3.11", "next_site_eV": 1.72, "neighbours_there_Å": "Se 2.29, Se 2.34, Se 2.39, As 2.63, Se 2.66", "guest_moves_Å": 2.5, "film's_largest_move_Å": 0.9, "lesser_sites_passed": 1}], "film's_bonds_changed_at_the_end": {"broken": {"As–Se": 5, "As–As": 2, "Ge–Se": 3}, "made": {"As–As": 2, "As–Se": 5, "As–Ge": 2, "Ge–Se": 2}}, "lasting_change_in_the_film_eV": 1.39}}}, "doubts": ["Some of these results are doubtful; see the notes after them."], "notes_on_the_results": {"doubts": ["At the highest top in cell 1, in r²SCAN, r²SCAN+rVV10, PBEsol, HSE06 and DD-PBE0, much of the spin lies in the film, away from the guest.", "The highest top in cell 1 is the highest point of a pull or a band, as no saddle converged, so it's rough.", "At the lowest site in cell 1, the guest binds to or undoes a flaw of the cell's own (Se with 1 bonds), which may hold some of the charge, and may be rarer in a real film.", "In the single step over the highest top in cell 1, one of the film's atoms moves 3.5 Å, and the guest only 0.3 Å. That may be what frees the guest, or a lower chain may avoid it.", "At the lowest site in cell 2, in r²SCAN, r²SCAN+rVV10, PBEsol, HSE06 and DD-PBE0, a hole lies in the film, or in a new bond between its anions.", "At the highest top in cell 2, the program questions the state or energy in r²SCAN, r²SCAN+rVV10 and PBEsol (unconfirmed_state).", "At the lowest site in cell 2, the guest binds to or undoes a flaw of the cell's own (Se with 1 bonds, Se with 3 bonds), which may hold some of the charge, and may be rarer in a real film.", "In cell 2 the guest leaves the film damaged, so a lower way probably exists, which may be a collective one."]}, "run_times": ["further relaxations at one charge, in r²SCAN at the searches' cutoff, in our DFT code, 2 runs (101 atoms): 390 to 437 s each on one H100.", "a stretch of the search for hops, in r²SCAN at the searches' cutoff, in our DFT code, 8 runs (101 atoms): 829 to 4,234 s each on one H100.", "searches for saddles and their ends with a learned potential, and not DFT, 4 runs (101 atoms): 226 to 714 s each on one shared H100.", "bands that could complete a lower chain, in r²SCAN at the searches' cutoff, in our DFT code, 3 runs (101 atoms): 71 to 148 s each on one H100.", "single points in r²SCAN, with the search for lower states, in our DFT code, 8 runs (100 to 101 atoms): 504 to 4,797 s each on 8 vCPUs (AMD EPYC 9755).", "single points in r²SCAN, then r²SCAN+rVV10, then PBEsol, with the search for lower states, in our DFT code, 5 runs (101 atoms): 657 to 2,275 s each on 8 vCPUs (AMD EPYC 9755).", "single points in HSE06, then DD-PBE0, with the search for lower states, in our DFT code, 5 runs (101 atoms): 41 to 123 s each on one H100.", "relaxations of the film with the guest taken out, in r²SCAN at the searches' cutoff, in our DFT code, 2 runs (100 atoms): 1,750 to 2,779 s each on 4 vCPUs (AMD EPYC 9755)."]}